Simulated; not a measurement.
{"formula": "CrIrI6", "space_group": "C2", "property": "relaxed structure and formation energy", "method": {"name": "r²SCAN+U+rVV10 (U = 1 eV on Cr)", "program": "our DFT code", "known_error": "On oxides and halides with a U in our tests, it missed measured formation enthalpies by 0.03 eV per atom and volumes by 2% on average. Its competing phases and elements may have used any of our builds. Put on one zero, their energies agreed within 0.13 meV per atom in nine of ten, but about one magnetic run in fifty ended in another state."}, "notes": ["A learned potential took the relaxation's first steps, and DFT finished it. No distortion of lower symmetry was looked for, except any that an order of spins or orbitals brings, so the crystal may be unstable against one.", "The values with spin–orbit coupling rest on a further run, with no atom moved and the spins started along c. All the others leave it out. In our tests on six compounds, our DFT code and VASP differed by 0.01 eV per atom on average in the coupling's effect on the formation energy.", "The hull is built from a list of measured and predicted phases of these elements, in the same method. Most of those were relaxed by a learned potential and then loosely by DFT, which in a few left the potential's cell as it was.", "The energies of the metals with a U, and of O₂, F₂ and Cl₂, each have a shift that is fitted to measured formation enthalpies.", "A label such as I1 counts that element's sites, in the structure's order.", "Through its 6 I, Cr shares edges with 3 Ir. Through its 6 I, Ir shares edges with 3 Cr.", "The formation energy is relative to Cr's fitted energy, fcc Ir and solid I₂.", "Our list of phases has no other structure of this formula, so none was compared.", "In our tests on five chlorides and bromides, the gap in r²SCAN with a U was up to 1.5 eV too narrow.", "r²SCAN+U+rVV10 can choose the wrong magnetic order, or give one to a crystal that really has none."], "caution": "Some of these results are doubtful; see the notes after them.", "values": {"formation_energy_eV_per_atom": -0.372, "energy_above_hull_meV_per_atom": 11, "band_gap_eV": 0.96, "gap_is_direct": false, "least_direct_gap_eV": 1.06, "density_g_per_cm3": 6.21, "volume_Å3_per_atom": 33.6, "magnetic_order": "ferromagnetic", "kind_of_order_is_decided_in_this_method": false, "net_moment_μB_per_formula_unit": 3.0, "formation_energy_with_spin_orbit_eV_per_atom": -0.351, "band_gap_with_spin_orbit_eV": 0.87, "dimensions_of_bonding": 2, "is_polar": true, "nearest_neighbours_Å": {"Ir–I": 2.68, "Cr–I": 2.73}, "neighbours": {"Cr": "6 I (4 at 2.73 and 2 at 2.74 Å) [CrI₆ octahedron, angles 85 to 93°]", "Ir": "6 I at 2.68 Å [IrI₆ octahedron]", "I1": "1 Ir at 2.68 Å and 1 Cr at 2.74 Å (Ir–I–Cr 94°)", "I2": "1 Ir at 2.68 Å and 1 Cr at 2.73 Å (Ir–I–Cr 94°)", "I3": "1 Ir at 2.68 Å and 1 Cr at 2.73 Å (Ir–I–Cr 94°)"}, "shortest_distances_of_other_pairs_Å": {"Cr–Ir": 3.95}, "lowest_mixture_of_other_formulas": [{"formula": "CrI3", "space_group": "R-3", "share_of_atoms": 0.5, "formation_energy_eV_per_atom": -0.567, "structure_is_by_analogy": true}, {"formula": "IrI3", "space_group": "Fddd", "share_of_atoms": 0.5, "formation_energy_eV_per_atom": -0.198, "structure_is_by_analogy": true}], "energy_above_that_mixture_meV_per_atom": 11}, "structure": {"cell": {"a": 6.857, "b": 11.869, "c": 6.95, "beta": 108.1}, "sites": [["Cr", "2a", 0, 0, 0], ["Ir", "2a", 0, 0.3332, 0], ["I", "4c", 0.2209, 0.1698, 0.2351], ["I", "4c", 0.2438, 0.4892, 0.2324], ["I", "4c", 0.2467, 0.3408, 0.7681]], "relaxed_in": "r²SCAN+U+rVV10 (U = 1 eV on Cr)", "before_relaxation": {"source": "a calculated one from the Open Quantum Materials Database", "space_group": "C2", "cell": {"a": 6.967, "b": 12.035, "c": 7.34, "beta": 107.32}, "sites": [["Cr", "2a", 0, 0, 0], ["Ir", "2a", 0, 0.3335, 0], ["I", "4c", 0.2093, 0.1688, 0.2205], ["I", "4c", 0.2449, 0.4862, 0.219], ["I", "4c", 0.2486, 0.3452, 0.7809]]}}, "notes_on_the_results": {"notes": ["The strongest bonds, judged by their lengths, form layers, and the shortest contact between those is I–I at 4.11 Å.", "The magnetic order is undecided, since the lowest states are too close to rank with confidence.", "The gap depends on the order: in r²SCAN+U+rVV10 and on the same k-points, another state, with opposed spins and no net moment, has a gap that is 0.13 eV wider.", "Occupations of the d shells' natural orbitals, out of 1 for each spin, with U = 1 eV on Cr: Cr, majority 0.99 × 3, 0.52 × 2 and minority 0.25 × 2, 0.06 × 3.", "The band gap is indirect, from the zone-boundary point k = (0, 1, 0) to the zone-boundary point k = (0.5, 0.5, 0). Both edges of the gap belong to the majority spin. The least direct gap within one spin lies at the zone-boundary point k = (0.5, 0.5, 0). Here k is in the reciprocal axes of the conventional cell."]}, "run_times": {"relaxation_and_ground_state": ["The learned potential PET-OMat, first guess at the structure, which DFT may not use (8 atoms): 8 s on 4 vCPUs (AMD EPYC).", "Our DFT code, r²SCAN+U+rVV10 single point, 8 runs (spin-polarised): from 16 s (8 atoms, 32 k-points, light settings) to 28 s (16 atoms, 16 k-points, light settings) on 4 vCPUs, summing to 2.6 min.", "Our DFT code, r²SCAN+U+rVV10 single point, 5 runs (spin-polarised, light settings): from 9 s (16 atoms, 21 k-points) to 46 s (32 atoms, 16 k-points) on 16 vCPUs, summing to 90 s.", "Our DFT code, r²SCAN+U+rVV10 relaxation, 7 runs (spin-polarised): from 11 s (8 atoms, 32 k-points, 4 steps) to 4.6 min (32 atoms, 72 k-points, 2 steps) on 16 vCPUs, summing to 8.3 min.", "Our DFT code, r²SCAN+U+rVV10 single point with band energies, 2 runs (8 atoms, 288 k-points, spin-polarised): 48 s (bands at 30 k-points) and 55 s (bands at 150 k-points) on 16 vCPUs (Intel Xeon).", "Our DFT code, r²SCAN+U+rVV10 single point with band energies (8 atoms, 45 k-points, bands at 15 k-points, spin-polarised): 39 s on 4 vCPUs (Intel Xeon).", "Our DFT code, r²SCAN+U+rVV10+SOC single point with band energies (8 atoms, 45 k-points, bands at 15 k-points): 33 s on 16 vCPUs (Intel Xeon).", "Together these used 3.5 vCPU-hours."]}}